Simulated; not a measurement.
{"formula": "Hf3Ir2Au3", "space_group": "P-62m", "property": "plasma frequency and Fermi velocity", "method": {"name": "r²SCAN", "program": "The DFT code and BoltzTraP2 26.3.1", "known_error": "In our tests on 28 metals, its plasma frequencies missed the measured ones by 13% in the median and were mostly too high, most of all in the magnets Fe and FeSn, at 1.7 and 2.6 times the measured."}, "notes": ["BoltzTraP2 interpolated the bands from 777 irreducible k-points. The sums over the Fermi surface are at 300 K, without spin–orbit coupling. The plasma frequency is Drude's, unscreened. All electrons are taken to have one mean free path λ, which isn't calculated. Correlations that make electrons heavier are left out."], "values": {"plasma_frequency_eV": 3.48, "rms_fermi_velocity_1e5_m_per_s": 4.27, "resistivity_times_mean_free_path_1e-16_ohm_m2": 19.0, "lowest_plasma_frequency_eV": 2.99, "highest_plasma_frequency_eV": 3.7, "resistivity_times_mean_free_path_along_best_axis_1e-16_ohm_m2": 16.9, "resistivity_times_mean_free_path_along_worst_axis_1e-16_ohm_m2": 25.6}, "structure": {"cell": {"a": 7.306, "c": 3.161}, "sites": [["Hf", "3f", 0.4087, 0, 0], ["Ir", "2d", "1/3", "2/3", 0.5], ["Au", "3g", 0.7725, 0, 0.5]], "relaxed_in": "r²SCAN", "starting_structure": "a calculated one from the Alexandria database"}, "ground_state": {"method": "r²SCAN", "program": "dft", "energy_above_hull_meV_per_atom": 19, "magnetic_order": "none"}, "notes_on_the_results": {"notes": ["The plasma frequency is 3.70 eV in the ab plane and 2.99 along c, with a root mean square of 3.48. On their own k-mesh, these sums have 0.46 states per eV and atom at the Fermi level.", "The resistivity times λ is 16.9 × 10⁻¹⁶ Ω m² in the ab plane and 25.6 along c, with a harmonic mean of 19.0."]}, "run_times": {"this_property": ["r²SCAN single point with band energies, 2 runs (8 atoms, 468 k-points): 33 s (bands at 64 k-points) and 41 s (bands at 132 k-points) on 4 vCPUs (Intel Xeon).", "r²SCAN single point with band energies, 5 runs (8 atoms, 468 k-points): from 18 s (bands at 320 k-points) to 49 s (bands at 777 k-points) on 16 vCPUs, summing to 2.6 min.", "BoltzTraP2, band interpolation and Boltzmann transport, 4 runs (8 atoms, 6 bands): from 5 s (64 irreducible k-points) to 9 s (777 irreducible k-points) on 4 vCPUs, summing to 25 s.", "Together these used 49 vCPU-minutes."]}}